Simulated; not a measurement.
{"formula": "PbFe3(CO3)4", "space_group": "C2", "property": "electric field gradients and quadrupole couplings", "method": {"name": "r²SCAN+U (U = 2.5 eV on Fe)", "program": "dft", "known_error": "In our tests on 74 crystals, none a known magnet or with a U, 83 quadrupole couplings lay typically 10% from the measured ones, but small ones can be far off, and in four salts with nearly degenerate d orbitals Fe's Mössbauer splittings were mostly 1.6 to 3 times too large."}, "notes": ["The gradients are for atoms at rest. Vzz is the tensor's principal value of largest size. A coupling is the size of eQVzz/h, for the isotope's tabulated quadrupole moment Q (Stone, IAEA, INDC(NDS)-0833, 2021). A site's number counts its element's sites in the structure's order.", "Spin–orbit coupling is left out, which can move the gradients at and beside Pb. In our tests it moved some heavy elements' by next to nothing, and Bi's in Bi₂Se₃ by over half.", "We haven't compared a gradient at Pb with measurement, so the known error doesn't cover it.", "The gradients are those of the magnetic state, whose order, uneven filling of the orbitals or slight distortion can give a site a gradient or an asymmetry that the structure's symmetry forbids. Where it makes a site's atoms differ, the largest is given. An NQR line leaves out the hyperfine field of that order, which would split it.", "The remaining notes are on the crystal's structure and ground state.", "In our tests on oxides, the gap in r²SCAN with a U missed measured ones by 0.5 eV on average, and was about as often too wide as too narrow.", "With spin–orbit coupling a gap in r²SCAN+U is usually too narrow, so it needn't be nearer the real one than the gap without.", "r²SCAN+U can choose the wrong magnetic order, or give one to a crystal that really has none.", "With a U, an order of the d orbitals can distort a crystal far more than it really does."], "caution": "Some of these results are doubtful; see the notes after them.", "structure": {"cell": {"a": 7.772, "b": 9.877, "c": 6.131, "beta": 109.8}, "sites": [["Pb", "2a", 0, 0, 0], ["Fe", "2a", 0, 0.4683, 0], ["Fe", "4c", 0.2271, 0.7771, 0.547], ["C", "2b", 0, 0.0505, 0.5], ["C", "2b", 0, 0.5085, 0.5], ["C", "4c", 0.2294, 0.733, 0.0448], ["O", "2b", 0, 0.6388, 0.5], ["O", "2b", 0, 0.9191, 0.5], ["O", "4c", 0.0598, 0.4425, 0.3586], ["O", "4c", 0.086, 0.1135, 0.3862], ["O", "4c", 0.1875, 0.7956, 0.2025], ["O", "4c", 0.2095, 0.3026, 0.0924], ["O", "4c", 0.211, 0.605, 0.0192]], "relaxed_in": "r²SCAN+U (U = 2.5 eV on Fe)", "starting_structure": "a calculated one from the Alexandria database"}, "values": {"sites": {"Pb": {"Vzz_1e21_V_per_m2": -9.58, "asymmetry": 0.01}, "Fe1": {"Vzz_1e21_V_per_m2": 18.5, "asymmetry": 0.03}, "Fe2": {"Vzz_1e21_V_per_m2": 18.3, "asymmetry": 0.09}, "C1": {"Vzz_1e21_V_per_m2": 2.81, "asymmetry": 0.05}, "C2": {"Vzz_1e21_V_per_m2": 2.91, "asymmetry": 0.04}, "C3": {"Vzz_1e21_V_per_m2": 2.79, "asymmetry": 0.09}, "O1": {"Vzz_1e21_V_per_m2": -13.2, "asymmetry": 0.94, "Vzz_axis": "at 90° to its shortest bond (to C)", "isotope": "17O", "quadrupole_coupling_size_MHz": 8.15, "highest_NQR_line_MHz": 2.18}, "O2": {"Vzz_1e21_V_per_m2": 12.4, "asymmetry": 0.89, "Vzz_axis": "along b (towards a neighbouring C)", "isotope": "17O", "quadrupole_coupling_size_MHz": 7.66, "highest_NQR_line_MHz": 2.07}, "O3": {"Vzz_1e21_V_per_m2": -12.9, "asymmetry": 0.99, "isotope": "17O", "quadrupole_coupling_size_MHz": 7.97, "highest_NQR_line_MHz": 2.11}, "O4": {"Vzz_1e21_V_per_m2": -12.4, "asymmetry": 0.96, "Vzz_axis": "at 89° to its shortest bond (to C)", "isotope": "17O", "quadrupole_coupling_size_MHz": 7.68, "highest_NQR_line_MHz": 2.05}, "O5": {"Vzz_1e21_V_per_m2": 12.4, "asymmetry": 0.97, "Vzz_axis": "towards a neighbouring C", "isotope": "17O", "quadrupole_coupling_size_MHz": 7.66, "highest_NQR_line_MHz": 2.04}, "O6": {"Vzz_1e21_V_per_m2": 12.3, "asymmetry": 0.85, "Vzz_axis": "towards a neighbouring C", "isotope": "17O", "quadrupole_coupling_size_MHz": 7.64, "highest_NQR_line_MHz": 2.07}, "O7": {"Vzz_1e21_V_per_m2": -12.4, "asymmetry": 0.97, "Vzz_axis": "at 89° to its shortest bond (to C)", "isotope": "17O", "quadrupole_coupling_size_MHz": 7.65, "highest_NQR_line_MHz": 2.04}}}, "ground_state": {"method": "r²SCAN+U", "program": "dft", "energy_above_hull_meV_per_atom": 25, "magnetic_order": "ferrimagnetic", "kind_of_order_is_decided_in_this_method": false}, "notes_on_the_results": {"notes": ["By Löwdin's projections, O1's p orbital along the axis of Vzz holds 1.85 electrons, and the two across it 1.56 each on average; O3's p orbital along the axis of Vzz holds 1.85 electrons, and the two across it 1.56 each on average; O4's p orbital along the axis of Vzz holds 1.83 electrons, and the two across it 1.54 each on average. These counts move charge from anions to cations, so they compare only between sites with like neighbours, and to about 0.03 electron. In our tests such counts followed large changes of a gradient, but not always those of about 10%.", "Where the asymmetry is near 1, Vzz's sign and axis say little.", "The remaining notes are on the crystal's structure and ground state.", "The crystal's relaxation began in space group R32 with 20 atoms in the primitive cell, and didn't keep that symmetry.", "The magnetic order is undecided, since the order that was lowest in rougher runs has no final run on this structure.", "The pattern of the opposed spins is in doubt, since the order that was lowest in rougher runs seems to lack a change of structure by which the ground state gained.", "The electrons with a U may settle in several states, and this is the lowest that a search found in this cell."]}, "run_times": {"this_property": ["r²SCAN+U single point with electric field gradients (20 atoms, 192 k-points, spin-polarised): 2.4 min on 16 vCPUs (Intel Xeon).", "r²SCAN+U single point (20 atoms, 192 k-points, spin-polarised): 96 s on 16 vCPUs (Intel Xeon).", "Together these used 63 vCPU-minutes."]}}